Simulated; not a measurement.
{"formula": "PuP2O6F2", "space_group": "C2/m", "property": "electric field gradients and quadrupole couplings", "method": {"name": "r²SCAN+rVV10", "program": "dft", "known_error": "In our tests on 74 crystals, none a known magnet or with a U, 83 quadrupole couplings lay typically 10% from the measured ones, but small ones can be far off, and in four salts with nearly degenerate d orbitals Fe's Mössbauer splittings were mostly 1.6 to 3 times too large."}, "notes": ["The gradients are for atoms at rest. Vzz is the tensor's principal value of largest size. A coupling is the size of eQVzz/h, for the isotope's tabulated quadrupole moment Q (Stone, IAEA, INDC(NDS)-0833, 2021). A site's number counts its element's sites in the structure's order.", "Spin–orbit coupling is left out, which can move the gradients at and beside Pu. In our tests it moved some heavy elements' by next to nothing, and Bi's in Bi₂Se₃ by over half.", "The gradients are those of the magnetic state, whose order, uneven filling of the orbitals or slight distortion can give a site a gradient or an asymmetry that the structure's symmetry forbids. Where it makes a site's atoms differ, the largest is given. An NQR line leaves out the hyperfine field of that order, which would split it.", "The remaining notes are on the crystal's structure and ground state.", "A partly filled 5f shell has several states in r²SCAN, and a calculation can end in one that is up to 0.1 eV per atom above the lowest, with another gap and another ranking of the magnetic orders. An order of the 5f electrons can distort a crystal far more here than it really does: in our tests it strained a cubic one by 3.5%.", "r²SCAN puts the filled 5f levels of plutonium too high and the empty ones too low, so the real gap may be much wider than r²SCAN's, as it was by 1.5 to 2 eV in our tests of three dioxides.", "r²SCAN+rVV10 can choose the wrong magnetic order, or give one to a crystal that really has none."], "caution": "Some of these results are doubtful; see the notes after them.", "structure": {"cell": {"a": 9.75, "b": 5.784, "c": 5.453, "beta": 91.52}, "sites": [["Pu", "2a", 0, 0, 0], ["P", "4i", 0.3422, 0, 0.708], ["O", "4i", 0.2031, 0, 0.8246], ["O", "8j", 0.0764, 0.2815, 0.2431], ["F", "4i", 0.3132, 0, 0.4265]], "relaxed_in": "r²SCAN+rVV10", "starting_structure": "a calculated one, made by putting other elements into a structure from the Materials Project or the Crystallography Open Database and relaxing it with the learned potential PET-OMat"}, "values": {"sites": {"Pu": {"Vzz_1e21_V_per_m2": null}, "P": {"Vzz_1e21_V_per_m2": 5.75, "asymmetry": 0.02}, "O1": {"Vzz_1e21_V_per_m2": 9.18, "asymmetry": 0.0, "Vzz_axis": "towards a neighbouring P", "isotope": "17O", "quadrupole_coupling_size_MHz": 5.68, "highest_NQR_line_MHz": 1.7}, "O2": {"Vzz_1e21_V_per_m2": 9.27, "asymmetry": 0.24, "Vzz_axis": "towards a neighbouring P", "isotope": "17O", "quadrupole_coupling_size_MHz": 5.74, "highest_NQR_line_MHz": 1.7}, "F": {"Vzz_1e21_V_per_m2": 17.2, "asymmetry": 0.03}}}, "ground_state": {"method": "r²SCAN+rVV10", "program": "dft", "energy_above_hull_meV_per_atom": 0, "magnetic_order": "ferromagnetic", "kind_of_order_is_decided_in_this_method": false}, "notes_on_the_results": {"notes": ["In 10²¹ V/m², Vzz comes out as +33.8 (asymmetry 0.96) at Pu. That isn't given as a value, since the f shell may be partly filled, and this calculation can't be relied on for which of its orbitals are filled.", "By Löwdin's projections, O1's p orbital along the axis of Vzz holds 1.53 electrons, and the two across it 1.75 each on average; O2's p orbital along the axis of Vzz holds 1.53 electrons, and the two across it 1.75 each on average. These counts move charge from anions to cations, so they compare only between sites with like neighbours, and to about 0.03 electron. In our tests such counts followed large changes of a gradient, but not always those of about 10%.", "Where the asymmetry is near 1, Vzz's sign and axis say little.", "The remaining notes are on the crystal's structure and ground state.", "The crystal's relaxation began in space group P-3m1 with 11 atoms in the primitive cell, and didn't keep that symmetry.", "The ground state's moments on plutonium are the spins alone, without the orbital moments that spin–orbit coupling brings. The real moments on plutonium, and their order, may be quite different, or they may vanish.", "The magnetic order is undecided, since an order that lay near or below parallel spins in rougher runs has no final run on this structure."]}, "run_times": {"this_property": ["r²SCAN+rVV10 single point with electric field gradients (22 atoms, 192 k-points, spin-polarised): 2.3 min on 16 vCPUs (Intel Xeon).", "r²SCAN+rVV10 single point (22 atoms, 192 k-points, spin-polarised): 98 s on 16 vCPUs (Intel Xeon).", "Together these used 63 vCPU-minutes."]}}